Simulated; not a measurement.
{"formula": "Eu2Zn2P3", "space_group": "C2/m", "property": "Bader charges", "method": {"name": "r²SCAN, with Bader's analysis of the density", "program": "our DFT code", "known_error": "In our tests on over 100 crystals, our DFT code's and VASP's mean charges of an element differed by 0.01 e in the median, and by about 0.3 e at most, in perchlorates, where our DFT code's match a calculation with all the electrons."}, "notes": ["Sites are numbered by element in the order of the structure's list, and are given only where an element's atoms differ by 0.05 e or more.", "A Bader charge is not an oxidation state: in a salt it's usually smaller, and in an alloy it also counts how the atoms share the space.", "Our own script averages the atoms' charges, and gives any maximum of the density on a bond between two like atoms of a non-metal or metalloid to those atoms.", "Electrons between the atoms, as in an electride, count as an atom's unless the density has a maximum there.", "The remaining notes are on the crystal's structure and ground state.", "r²SCAN can make the volume of a compound of divalent Eu 5% too small.", "r²SCAN can choose the wrong magnetic order in a metal."], "caution": "The crystal's structure or ground state is in some doubt; see the notes after the results.", "structure": {"cell": {"a": 15.428, "b": 4.095, "c": 11.436, "beta": 126.58}, "sites": [["Eu", "4i", 0.1068, 0, 0.4502], ["Eu", "4i", 0.2299, 0, 0.8332], ["Zn", "4i", 0.0906, 0, 0.1527], ["Zn", "4i", 0.4567, 0, 0.1828], ["P", "4i", 0.1117, 0, 0.9599], ["P", "4i", 0.3483, 0, 0.7026], ["P", "4i", 0.4274, 0, 0.38]], "relaxed_in": "r²SCAN", "starting_structure": "a measured one from the Crystallography Open Database"}, "values": {"mean_charges_e": {"Eu": 1.38, "Zn": 0.54, "P": -1.28}, "charges_of_unlike_sites_e": {"Zn1": 0.58, "Zn2": 0.5, "P1": -1.3, "P2": -1.36, "P3": -1.18}, "mean_basin_volumes_Å3": {"Eu": 19.4, "Zn": 14.1, "P": 26.0}}, "ground_state": {"method": "r²SCAN", "program": "our DFT code", "energy_above_hull_meV_per_atom": 0, "magnetic_order": "ferromagnetic"}, "notes_on_the_results": {"notes": ["The remaining notes are on the crystal's structure and ground state.", "r²SCAN puts europium's filled 4f states too high, which often closes a gap, and then makes its magnetic order unreliable. In that functional the crystal's electrons nearly fill whole bands, so the real one may well be a semiconductor."]}, "run_times": {"this_property": ["Our DFT code, r²SCAN single point with Bader charges (14 atoms, 300 k-points, spin-polarised): 66 s on 16 vCPUs (AMD EPYC)."]}}